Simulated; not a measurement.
{"fragment": "HCl", "formula": "HCl", "covered_by": "Si*, 18 in the cell, or 16.1 a nm²", "face": "CoSi₂(111)", "about": "Part of a network of reactions for the thermal atomic layer deposition of CoSi2 on itself. The slab was cut from the crystal at rev-vdW-DF2's lattice (a = 5.349 Å), and is 10.7 Å thick, with its lowest 50% of atoms held and Si outermost. In rev-vdW-DF2 it had the lowest surface energy of 18 endings of 9 low-index faces that aren't polar, each in its smallest cell, at chemical potentials midway between those of the film's equilibria with its two neighbouring solids. In rev-vdW-DF2's tests of this slab with Cl, CO and an adatom, a finer k-mesh than the energies' moved an energy of adsorption by up to 0.02 eV (1.6%), a wider cell (where the site was the same) by 0.01 eV (1.2%), and more held layers by 0.09 eV (7.5%), where the percentages are of those energies' mean size.", "method": "Plane-wave PAW DFT in our DFT code. rev-vdW-DF2 made the structures and vibrations, from starts that learned potentials proposed, and r²SCAN+rVV10, optB88-vdW and RPBE are single points on those structures. optB88-vdW is close kin to rev-vdW-DF2, so their agreement shows little. RPBE has no dispersion, so it binds large fragments too weakly, to the slab and to each other. A star marks what is adsorbed. Energies are electronic, with no zero-point energy unless they say so. PET-MAD ran with D3 dispersion. The slab is Co36Si72, with its lowest 54 atoms held, in a cell of 1.12 nm² by 30 Å, with a dipole correction. Its k-mesh is 2×2 shifted for structures and 3×3 shifted for energies, which are extrapolated from a Gaussian smearing of 0.2 eV. Each energy had a search for lower electronic states. rev-vdW-DF2's also tested for a magnet, and the other methods have spin only where it found one. In a bond or a structure the slab's atoms are marked (s) and the layer's (l), and z is from the slab's highest atom under the layer alone. Atoms count as bonded within 1.22 times the sum of their covalent radii plus 0.1 Å, and hollows of different stacking aren't told apart. Wavenumbers are with the slab held still, so by the reduced mass the stretch of a bond to one of its atoms is too low, by up to about half where that atom is much the lighter. The layer is held still too, so the stretch of a heavy atom's bond to one of its light atoms can be several times too low. The layer serves as the surface. Its atoms stay near their places in the lowest arrangement found in which all touch the slab, and none of the slab's moves by over about 1.8 Å. Each energy is taken against that layer alone. Whatever the equation names is added to the whole layer. Whether such a layer would form, or last at a process's temperature, isn't tested here.", "the_layer_alone_in_rev-vdW-DF2": {"copies_by_their_bonds": {"Si to 1 Si": 9, "Si to 1 Co and 3 Si": 9}, "contacts_of_bonding_length_between_copies": {"Si–Si": 27}}, "known_errors": ["Against 9 binding energies of H, O and small molecules on Ru, Rh and Ir, derived from measurements, the mean absolute error was 0.33 eV (29% of the mean size) in rev-vdW-DF2, 0.49 (43%) in r²SCAN+rVV10, 0.33 (29%) in optB88-vdW and 0.29 (25%) in RPBE. In rev-vdW-DF2, all of them were too strong. RPBE's error is mostly that of NH₃ and two alkanes, which it binds too weakly or not at all. In rev-vdW-DF2, 7 differences between them of over 0.2 eV (0.61 on average) were 25% off, and 100% had the right sign. So rev-vdW-DF2 missed our pass mark (0.2 eV and 25%, with differences under 50% off and 85% right in sign). Trends between faces are barely tested. No measured case had a halogen, a precursor or a large ligand, or was on Mo or a compound.", "That check is of clean faces. Among spectators only two values were checked, water's binding among O on Ru and CO's barrier to burning among O on Rh (with 0.44 of a layer, against the measured 0.5), and the mean absolute error was 0.18 eV (20% of the mean size) in rev-vdW-DF2, 0.33 (37%) in r²SCAN+rVV10, 0.18 (21%) in optB88-vdW and 0.27 (30%) in RPBE. These are too few for a pass.", "A lower arrangement may exist. A fragment that is no step's reactant has seldom had such a start.", "Of 161 random states and tops on covered faces, a search twice as long from another seed found one lower by over 0.1 eV for 29 (18%), by 1.12 eV at most, and only a higher one for 25. It found one for 1 of the 2 that had none.", "In 14 random cases with no spin in the narrower cells, VASP's r²SCAN+rVV10 gave the saddles' heights over their two ends within 0.008 eV of this program's on average (1.0% of their mean size), and 0.04 eV at worst."], "search": "The learned potential PET-MAD relaxed 32 starts, and then 16 changes to the lowest. Another learned potential relaxed the lowest again, with more starts. DFT relaxed 5 of the proposed structures.", "reaction": "HCl(g) → HCl*", "its_energy_eV": {"covered": {"rev-vdW-DF2": -0.2, "r²SCAN+rVV10": -0.2, "optB88-vdW": -0.23, "RPBE": 0.04, "range": "0.27 eV, 161% of their mean size (0.03 eV without RPBE)", "signs": "differ, but only by RPBE's"}, "clean": {"rev-vdW-DF2": -0.22, "r²SCAN+rVV10": -0.22, "optB88-vdW": -0.25, "RPBE": 0.0}}, "rise_from_the_clean_face_eV": {"rev-vdW-DF2": 0.02, "r²SCAN+rVV10": 0.02, "optB88-vdW": 0.02, "RPBE": 0.04, "range": "0.02 eV, of values near zero (0.00 eV without RPBE)", "signs": "too near zero to tell"}, "in_rev-vdW-DF2": {"bonded": "no bond to the slab", "bonded_on_the_clean_face": "no bond to the slab", "bonds_to_the_slab_Å": "none, and the nearest contact is 2.40 Å", "own_bonds_Å": {"Cl1–H2": 1.32}, "bader_charge_e": -0.08, "bader_charges_e": {"Cl1": -0.33, "H2": 0.25}, "work_function_eV": {"the_layer_alone": 5.13, "with_it": 5.43}, "wavenumbers_cm-1": "16 28 63 323 341 2414", "structure_Å": "Cl1 0.00 0.00 5.72; H2 -0.01 -0.91 4.76"}, "run_times": ["a search for a fragment's layers with the learned potential PET-MAD (134 atoms): 4,875 s on 16 vCPUs (AMD EPYC).", "anneals by molecular dynamics, and relaxations with a learned potential, and not DFT (126 atoms): 145 s on one shared H100.", "relaxations with a learned potential, and not DFT, 2 runs (126 to 128 atoms): 2 to 7 s each on one shared H100.", "rev-vdW-DF2 relaxation of a slab in our DFT code, 7 runs (126 to 128 atoms): 55 to 400 s each on 16 vCPUs (AMD EPYC, Intel Xeon).", "rev-vdW-DF2 single point on a slab in our DFT code, with a search for lower electronic states, 4 runs (126 to 128 atoms): 33 to 470 s each on 16 vCPUs (AMD EPYC).", "a search for a fragment's poses with the learned potential PET-MAD (128 atoms): 160 s on 16 vCPUs (Intel Xeon).", "r²SCAN+rVV10 single point on a slab in our DFT code, with a search for lower electronic states, 2 runs (126 to 128 atoms): 220 to 822 s each on 16 vCPUs (AMD EPYC, Intel Xeon).", "optB88-vdW single point on a slab in our DFT code, with a search for lower electronic states, 2 runs (126 to 128 atoms): 53 to 64 s each on 16 vCPUs (AMD EPYC).", "RPBE single point on a slab in our DFT code, with a search for lower electronic states, 2 runs (126 to 128 atoms): 60 to 90 s each on 16 vCPUs (AMD EPYC, Intel Xeon).", "rev-vdW-DF2 force constants of an adsorbate by finite differences in our DFT code (128 atoms): 208 s on 16 vCPUs (AMD EPYC)."]}